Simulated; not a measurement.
{"formula": "Ca2PtSnO6", "space_group": "P2_1/c", "property": "point defect", "of": {"defect": "Pt vacancy"}, "method": {"name": "r²SCAN supercell at one k-point, searched from several starting structures in PBEsol, corrected for its size, and set against HSE06's band edges", "program": "VASP 6.6.1, with our DFT code for the band edges and the permittivity, and pydefect 0.10.1 for the correction", "known_error": "This sort of defect wasn't checked systematically, but donors' levels deeper than 0.1 eV were 0.4 eV from measured ones on average, and anion vacancies' 0.6 eV, and localised holes were up to 0.8 eV too deep; formation energies were 0.5 eV off for Schottky and Frenkel pairs, nearly all in halides, and a like calculation of neutral oxygen vacancies was 0.8 eV off."}, "notes": ["Charges from +2 to −4 were calculated, in a supercell of 80 atoms whose images lie 10.9 Å apart. There, at one mean-value k-point, away from Γ, VASP relaxed 43 defect structures with PBEsol, and then, with r²SCAN, the best at each charge that the defect held. A relaxation stops, often at its first step in the second functional, once it is predicted to gain under 4 meV more in the first or 8 meV in the second, and that gain is counted. One that runs out of steps may have up to 50 meV left. The size correction (after Kumagai and Oba) uses a static permittivity of 12.8 to 15.7 by axis.", "The remaining notes are on the crystal's structure and ground state.", "In our tests on compounds of Rh, Ir, Pd, Pt or Au with oxygen or a halogen, the gap in r²SCAN was typically 30 to 50% narrower than HSE06's, which may itself be too wide."], "caution": "Some of these results are doubtful; see the notes after them.", "values": {"host_band_gap_eV": 2.76, "stable_charges": [2, 0, -3, -4], "further_charges_may_be_stable": true, "transition_levels": [{"charges": "+2/0", "above_valence_band_eV": 0.26, "below_conduction_band_eV": 2.49}, {"charges": "0/-3", "above_valence_band_eV": 0.84, "below_conduction_band_eV": 1.92}, {"charges": "-3/-4", "above_valence_band_eV": 1.14, "below_conduction_band_eV": 1.62, "kind": "hole localised at the defect"}], "formation_energy_with_fermi_level_at_valence_band_top_eV": {"+2": 6.46, "+1": 7.22, "0": 6.99, "-2": 9.06, "-3": 9.5, "-4": 10.63}, "formation_energy_with_fermi_level_in_mid_gap_eV": 5.12, "growth_for_these_energies": {"favours_the_defect": "most", "chemical_potentials_from_elements_at_0_K_eV": {"Pt": -0.14}, "in_equilibrium_with": ["the phases into which the crystal would decompose, in its place", "O₂ gas at 1000 K and 1 bar", "solid CaPtO₃ from the Materials Project", "solid CaSnO₃ from the Materials Project", "solid Ca₂SnO₄ from the Materials Project"]}, "opposite_growth": {"chemical_potentials_from_elements_at_0_K_eV": {"Pt": 0.0}, "in_equilibrium_with": ["the phases into which the crystal would decompose, in its place", "elemental Pt"], "adds_to_formation_energy_eV": 0.15}, "unpaired_electrons": {"+2": 0, "0": 0, "-3": 1, "-4": 0}}, "structure": {"cell": {"a": 5.456, "b": 5.64, "c": 9.451, "beta": 124.56}, "sites": [["Ca", "4e", 0.2319, 0.0589, 0.7487], ["Pt", "2a", 0, 0, 0], ["Sn", "2d", 0.5, 0, 0.5], ["O", "4e", 0.1398, 0.2014, 0.4462], ["O", "4e", 0.245, 0.6999, 0.4441], ["O", "4e", 0.3537, 0.0382, 0.2471]], "relaxed_in": "r²SCAN", "starting_structure": "a calculated one from the Alexandria database"}, "ground_state": {"method": "r²SCAN", "program": "our DFT code", "energy_above_hull_meV_per_atom": 37, "magnetic_order": "none"}, "notes_on_the_results": {"notes": ["Aligned by the mean electrostatic potential, HSE06's valence-band top lies 0.91 eV below r²SCAN's, and its conduction-band bottom 0.26 eV above r²SCAN's, whose gap is 1.59 eV with the supercell's settings. These values leave out spin–orbit coupling, which narrows the ground state's gap by 0.09 eV. Unless it is said below, a deep level stays put while those edges move, so its depth changes by that edge's shift.", "The level (+2/0) takes more than one electron at once (negative U), and there the charge +1 lies 0.50 eV higher. The level (0/−3) is where those two charges cross, but the charge −1 may be stable between them, since its hole might trap itself in so polar a crystal, and no distortion that would trap it was calculated. The charge of 0 may not be stable at all, since the state at a charge of −1 may lie lower. At the level (−3/−4) the hole is localised on a single Pt (one with 6 O neighbours). Its energy is taken from the orbital that it empties, in the distorted cell with that orbital filled, since r²SCAN would spread it out, and moves with the valence-band top from r²SCAN to HSE06. In our tests holes that spread this far over their neighbours came out 0.2 to 0.3 eV too deep in a cell of the usual size.", "At a charge of −4, its 6 nearest O (at first 2.03 Å away) move about 0.15 Å outwards. At a charge of 0, one O atom nearby moves 1.6 Å, and then has 2 O at 1.47 to 1.50 Å. At a charge of +2, one O atom nearby moves 2.0 Å, into the empty site, and then has 2 O at 1.41 to 1.52 Å, while one other O atom moves 1.3 Å, and 4 atoms have between them formed 3 O–O bonds of 1.41 to 1.52 Å. At a charge of −3 the defect has the localised hole. 43% of its orbital is on one Pt, with 34% in all on four O nearby. The Pt's 6 bonds to O, of 2.02 to 2.05 Å, shorten by between 0.01 and 0.05 Å.", "At a charge of −2 it or the atoms near it can rearrange, but the best such structure that was found misses being stable by 0.39 eV where it comes nearest: its 6 nearest O (at first 2.03 Å away) move by up to 0.2 Å outwards and 0.3 Å inwards, and two O have formed a bond of 1.50 Å.", "These energies put the crystal 37 meV per atom above its competing phases of other formulas, so it is taken as level with them, which narrows the chemical potentials' range or fixes them.", "The following capture's numbers are only for information, and aren't settled, since the carrier is loosely trapped, and in GaN such a one's emission came out 0.8 eV too low. At a charge of −3 the defect can capture an electron from the conduction-band bottom, which frees 1.62 eV. The atoms then move, by 1.5 amu^½ Å in mass-weighted distance, and give 0.45 eV to phonons, so the emission peaks at 1.17 eV. Of that relaxation, 0.21 eV is the correction for the cell's size, mostly for the ions' polarisation beyond it. The motion and its forces are only those within the cell. By the forces that set off that motion, the phonons' mean energy is 72 meV, and so the Huang–Rhys factor is 6.2. That makes the band 0.42 eV wide at half its height in the cold, and 0.45 eV at 300 K. The two states' parabolas cross 0.77 eV up, which is the classical barrier to capture without light. Any error in HSE06's gap passes into these energies.", "At a charge of −2 or above, the vacancy's holes can bond the anions around it in many ways. So further starting structures brought those anions together, or moved one towards the empty site. The most promising new structures, if any, were also relaxed in r²SCAN, and count where it finds them clearly lower. A still lower one isn't ruled out. That near the valence-band top, and at so high a charge, (+2/0) may not lie in the gap at all, given the error of the correction for the cell's size.", "These further numbers aren't settled. By r²SCAN's own states, at +2, +1, 0, −2, −3 and −4, without the trapped one, (0/−4) lies 0.91 eV above the valence-band top. With a calculated band mass of 1.8 free-electron masses, a hydrogen-like model would bind the hole at a charge of −1 by roughly 0.51 eV, though it doesn't hold for so tight an orbit.", "With the Fermi level at the conduction-band bottom, Ca on Pt's site and a distant vacancy of Ca together cost 0.9 eV less, so there this vacancy may turn into such a pair. With the Fermi level at the conduction-band bottom, Sn on Pt's site and a distant vacancy of Sn together cost 1.5 eV less, so there this vacancy may turn into such a pair.", "O₂ is taken as no richer than at 1000 K and 1 bar, and all else is at 0 K. With the Fermi level less than 0.10 eV below the conduction-band bottom its energy is below zero, so it would form until it had pushed the Fermi level back.", "The size correction reaches 3.3 eV, so the energy at a charge of −4 is less sure. The level (+2/0) lies inside r²SCAN's own valence band, and would leave the gap if it moved with that edge to HSE06's. Only the nearest neighbours are listed, so longer bonds may be left out. In such a compound of Pt, HSE06's gap may be too wide as well as too narrow, and the levels' depths err with it. The edges' error also passes into the formation energies of charged states, and of those with a shallow or localised carrier."]}, "run_times": {"this_property": ["Our DFT code, r²SCAN single point (20 atoms, 36 k-points): 11 s on 4 vCPUs (AMD EPYC).", "Our DFT code, HSE06 single point with band energies (20 atoms, 40 k-points, bands at 2 k-points): 87 s on 16 vCPUs (AMD EPYC).", "Our DFT code, r²SCAN single point with band energies (20 atoms, 72 k-points, bands at 4 k-points): 14 s on 4 vCPUs (AMD EPYC).", "Our DFT code, r²SCAN DFPT Γ-point phonons, permittivity and Born charges with their ground state (20 atoms, 72 k-points, further k-points of its own for the field's response): 91 s on 16 vCPUs (AMD EPYC).", "pydefect, finite-size charge corrections, 40 runs: 2 to 4 s each on 4 vCPUs, summing to 90 s.", "Its runs, timed or not, include those on the perfect crystal, and any on an element, but not those behind its hull of competing phases."]}}